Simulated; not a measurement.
{"formula": "C16H12N2S3", "space_group": "P-1", "property": "orbital make-up of the electronic states", "method": {"name": "r²SCAN+rVV10, with Löwdin's projections of the states", "program": "our DFT code", "known_error": "In our tests on 61 crystals, our DFT code and VASP agreed within 0.05 eV on a centre and 1 point on a share nine times in ten, but another choice of orbitals often changes a share by 10 to 60% of itself, and typically moves a centre by 0.1 eV, or by 0.3 for an early metal's d and 0.7 for a metal's p."}, "notes": ["Our DFT code projects the states on free atoms' orbitals, made orthogonal by Löwdin's method, and our own script averages over energy, so counts and shares are approximate.", "A shell's centre is the mean energy of the middle 80% of its filled states, over all its element's atoms, and its marks are the means around their 10% and 90% points. Its count includes its share of the bonds, so a formally empty shell has one too.", "What a shell has below the lowest energy that is counted, as in the 2s bands of N, O and F, is left out, so its count can be short.", "Energies are from the valence-band top, and states are counted down to −12 eV. A shell may have gaps between its marks, so its centre is a mean and needn't be a level. Weight in a distant band can pull a mark far out, and the centre too.", "The shares of the highest filled and the lowest empty state are means over any states that are degenerate with them. Those within 0.3 eV can differ, since a flatter band nearby can outweigh that state.", "The rest of the states lies in shells that aren't named, such as most elements' outer s, or in no orbital, as between the atoms.", "The remaining notes are on the crystal's structure and ground state.", "In a crystal of molecules, the gap in r²SCAN+rVV10 was typically 35 to 45% narrower than by G₀W₀ in our tests."], "structure": {"cell": {"a": 6.327, "b": 7.81, "c": 15.27, "alpha": 77.96, "beta": 88.98, "gamma": 74.43}, "sites": [["C", "2i", 0.0216, 0.2097, 0.0171], ["C", "2i", 0.0281, 0.2871, 0.0912], ["C", "2i", 0.0768, 0.6179, 0.7849], ["C", "2i", 0.0958, 0.2019, 0.4181], ["C", "2i", 0.1953, 0.1973, 0.96], ["C", "2i", 0.2097, 0.3516, 0.1062], ["C", "2i", 0.2199, 0.5742, 0.7095], ["C", "2i", 0.2438, 0.1865, 0.4953], ["C", "2i", 0.282, 0.8431, 0.2658], ["C", "2i", 0.2997, 0.7685, 0.3571], ["C", "2i", 0.3758, 0.2595, 0.9764], ["C", "2i", 0.3768, 0.1183, 0.6343], ["C", "2i", 0.386, 0.3359, 0.05], ["C", "2i", 0.397, 0.0452, 0.7265], ["C", "2i", 0.4325, 0.9341, 0.2244], ["C", "2i", 0.4708, 0.7887, 0.4065], ["H", "2i", 0.0098, 0.889, 0.5642], ["H", "2i", 0.1182, 0.8392, 0.9946], ["H", "2i", 0.1491, 0.8303, 0.226], ["H", "2i", 0.1896, 0.169, 0.3601], ["H", "2i", 0.1923, 0.1381, 0.9019], ["H", "2i", 0.1826, 0.6988, 0.3885], ["H", "2i", 0.2828, 0.9717, 0.758], ["H", "2i", 0.3165, 0.6727, 0.6927], ["H", "2i", 0.3352, 0.4389, 0.7297], ["H", "2i", 0.4139, 0.9912, 0.1531], ["H", "2i", 0.51, 0.2476, 0.9309], ["H", "2i", 0.4715, 0.6215, 0.9354], ["N", "2i", 0.1291, 0.6953, 0.8452], ["N", "2i", 0.218, 0.1077, 0.5768], ["S", "2i", 0.0724, 0.5626, 0.6119], ["S", "2i", 0.1744, 0.438, 0.2025], ["S", "2i", 0.4636, 0.2849, 0.48]], "relaxed_in": "r²SCAN+rVV10", "starting_structure": "a measured one from the Crystallography Open Database"}, "values": {"filled_shells": {"C 2p": {"electrons_per_atom": 2.8, "centre_eV": -4.88, "lower_mark_eV": -9.2, "upper_mark_eV": -0.9}, "H 1s": {"electrons_per_atom": 0.7, "centre_eV": -5.69, "lower_mark_eV": -9.6, "upper_mark_eV": -2.9}, "N 2p": {"electrons_per_atom": 3.6, "centre_eV": -3.65, "lower_mark_eV": -8.8, "upper_mark_eV": -1.0}, "S 3p": {"electrons_per_atom": 3.9, "centre_eV": -2.95, "lower_mark_eV": -7.1, "upper_mark_eV": -0.2}}, "shares_within_0.3_eV_of_the_valence_band_top_percent": {"S 3p": 67, "C 2p": 20, "H 1s": 5, "N 2p": 5, "the rest": 2}, "shares_within_0.3_eV_of_the_conduction_band_bottom_percent": {"C 2p": 65, "S 3p": 14, "N 2p": 12, "H 1s": 2, "the rest": 7}, "shares_of_the_highest_filled_state_percent": {"S 3p": 68, "C 2p": 17, "N 2p": 9, "H 1s": 4, "the rest": 2}, "shares_of_the_lowest_empty_state_percent": {"C 2p": 64, "S 3p": 15, "N 2p": 13, "H 1s": 1, "the rest": 8}}, "ground_state": {"method": "r²SCAN+rVV10", "program": "our DFT code", "energy_above_hull_meV_per_atom": 194, "magnetic_order": "none"}, "run_times": {"this_property": ["Our DFT code, r²SCAN+rVV10 single point with density of states (66 atoms, 48 k-points, 288-point k-mesh for the density of states): 4.2 min on 16 vCPUs (Intel Xeon)."]}}